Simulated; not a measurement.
{"formula": "Li4UO5", "space_group": "I4/m", "property": "point defect", "of": {"defect": "interstitial Li"}, "method": {"name": "DD-RSH-CAM supercell at one k-point, with the atoms held where r²SCAN left them after a search in PBEsol, and corrected for its size", "program": "VASP 6.6.1, with our DFT code for the band gap and the permittivities, and pydefect 0.10.1 for the correction"}, "notes": ["Charges from +1 to −1 were calculated, in a supercell of 80 atoms whose images lie 9.5 Å apart. There, at one mean-value k-point, away from Γ, VASP relaxed six defect structures with PBEsol, and then, with r²SCAN, the best at each charge that the defect held. A relaxation stops, often at its first step in the second functional, once it is predicted to gain under 4 meV more in the first or 8 meV in the second, and that gain is counted. One that runs out of steps may have up to 50 meV left. The size correction (after Kumagai and Oba) uses a static permittivity of 13 to 22 by axis.", "Only its likeliest places were calculated, so a lower one may have been missed. Only the nearest neighbours are listed, so longer bonds may be left out.", "The remaining notes are on the crystal's structure and ground state.", "Where empty 5f levels set the gap, that in r²SCAN can be far narrower than a hybrid functional's, and we haven't tested it against measurement.", "With spin–orbit coupling a gap in r²SCAN is usually too narrow, so it needn't be nearer the real one than the gap without."], "caution": "Some of these results are doubtful; see the notes after them.", "values": {"host_band_gap_eV": 5.81, "stable_charges": [1, 0], "transition_levels": [{"charges": "+1/0", "above_valence_band_eV": 3.68, "below_conduction_band_eV": 2.14}]}, "structure": {"cell": {"a": 6.689, "c": 4.44}, "sites": [["Li", "8h", 0.1854, 0.4191, 0], ["U", "2a", 0, 0, 0], ["O", "2b", 0, 0, 0.5], ["O", "8h", 0.0868, 0.7112, 0]], "relaxed_in": "r²SCAN", "starting_structure": "a calculated one from the Materials Project"}, "ground_state": {"method": "r²SCAN", "program": "our DFT code", "energy_above_hull_meV_per_atom": 0, "magnetic_order": "none"}, "notes_on_the_results": {"notes": ["VASP then ran DD-RSH-CAM on two of the defect's structures and on the perfect cell, with the atoms held. Those are the states that were stable in r²SCAN or might become so, and the hybrid hasn't tested any other charge. The valence-band top is the perfect cell's highest level, moved by r²SCAN's step from its k-point to the true top, and the gap of 5.8 eV is DD-RSH-CAM's by our DFT code. These values leave out spin–orbit coupling, which narrows the ground state's gap by 0.42 eV. DD-RSH-CAM's share of exact exchange falls from 100% at short range to 25% at long range, which is the inverse of the crystal's electronic permittivity, and is half way between at 0.3 Å. Where a band edge is made of f levels, DD-RSH-CAM's gap can be far too wide. In our tests of CeO₂ and ThO₂, whose f shells are empty, it is 5.0 and 7.3 eV, where HSE06 gives 3.6 and 6.1.", "As the Fermi level rises through the gap, the defect's charge goes from +1 to 0. (+1/0) lies 3.68 eV above the valence-band top and 2.14 eV below the conduction-band bottom. No negative state was found to be stable in the gap.", "Counting from the valence-band top, the study from r²SCAN's energies, in HSE06's gap of 4.0 eV, has (+1/0) at 2.90 eV. That puts (+1/0) 1.14 eV below HSE06's conduction-band bottom.", "At a charge of +1, it has 4 O at 1.87 Å and 4 Li at 2.19 Å. At a charge of 0, with one unpaired electron and 89% of the atoms' spin on one U, it has 4 O at 1.86 Å and 4 Li at 2.18 Å.", "At a charge of 0, DD-RSH-CAM leaves a force of 2.6 eV/Å, net of any in the perfect cell, on an atom, so that state might gain up to some tenths of an eV by relaxing.", "Much of the conduction-band bottom lies on U, whose 5f levels r²SCAN misplaces, so the defect's levels are less sure than usual.", "The remaining notes are on the crystal's structure and ground state.", "Learned potentials relaxed some other structures of this formula and put them higher, and DFT didn't calculate them, so one may still be lower."], "on_the_method": {"known_error": "This sort of defect wasn't checked systematically, but donors' levels deeper than 0.1 eV were 0.4 eV from measured ones on average, and anion vacancies' 0.2 eV."}}, "run_times": {"this_property": ["Our DFT code, r²SCAN DFPT permittivity and Born charges with their ground state (10 atoms, 160 k-points, 640-point k-mesh for the field's response in a reduced basis, 1,024-point k-mesh for the sum of the electric susceptibility): 3.9 min on 4 vCPUs (Intel Xeon 6975P-C).", "Our DFT code, RPA@r²SCAN dielectric matrix at one q-point with its ground state (10 atoms, 2×2×2 k-mesh, 892 empty bands, 150 eV screening cutoff): 14 s on 4 vCPUs (Intel Xeon).", "Our DFT code, DD-RSH-CAM single point (10 atoms, 5×5×5 k-mesh): 42 s on 16 vCPUs (Intel Xeon).", "Our DFT code, DD-RSH-CAM's screened stand-in single point with band energies (10 atoms, 5×5×5 k-mesh, bands at 5 k-points): 95 s on 16 vCPUs (Intel Xeon).", "Our DFT code, r²SCAN single point (10 atoms, 96 k-points): 4 s on 4 vCPUs (AMD EPYC).", "Our DFT code, HSE06 single point with band energies (10 atoms, 5×5×5 k-mesh, bands at 5 k-points): 42 s on 16 vCPUs (AMD EPYC).", "Our DFT code, r²SCAN single point with band energies (10 atoms, 7×7×7 k-mesh, bands at 4 k-points): 9 s on 4 vCPUs (AMD EPYC).", "Our DFT code, r²SCAN DFPT Γ-point phonons, permittivity and Born charges with their ground state (10 atoms, 160 k-points, 640-point k-mesh for the field's response in a reduced basis, 1,024-point k-mesh for the sum of the electric susceptibility): 1.9 min on 16 vCPUs (AMD EPYC).", "pydefect, finite-size charge corrections, 7 runs: 2 to 4 s each on 4 vCPUs, summing to 16 s.", "Its runs, timed or not, include those on the perfect crystal, and the semilocal search for the defect's structures."]}}